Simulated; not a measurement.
{"series": "Pt adatoms on faces of Au", "what_changes": "the face", "about": "These values are gathered from the members' own records, and the series may have further members that aren't given here. A pair of members is compared in the methods that have both. The methods disagree on it if two put it in opposite orders, each by more than any stated margin, and it's otherwise too close to tell if one is within that margin. Signs are counted likewise. A percentage is null where the mean size is within the margin. Agreement between methods doesn't show that they're right.", "quantities": [{"quantity": "barrier for hopping, in the easiest direction, in eV", "methods_and_checks": ["Plane-wave PAW in the DFT code. Sites and paths were searched on a learned potential that was corrected to each member's first method, and were converged in every semilocal one, while any hybrid's values are single points. A barrier for hopping is the highest saddle on the lowest route that was found from the adatom's lowest site to a copy of it, less that site's energy. On flat faces, mostly of metals, r²SCAN+rVV10's barriers have a median error of 26% against 87 measurements, which misses our mark of 20%."], "members": [{"member": "Au(100)", "r²SCAN+rVV10": 1.267, "PBEsol": 1.299, "RPBE": 1.087}, {"member": "Au(111)", "r²SCAN+rVV10": 0.168, "PBEsol": 0.173, "RPBE": 0.14}], "agreement": {"margin": 0.02, "all methods": {"on_each_member's_sign": {"agree": 2, "disagree": 0}, "on_each_pair's_order": {"agree": 1, "disagree": 0}}, "PBEsol against r²SCAN+rVV10": {"on_each_member's_sign": {"agree": 2, "disagree": 0}, "on_each_pair's_order": {"agree": 1, "disagree": 0}, "mean_difference": 0.0185, "mean_absolute_difference_as_percent_of_the_mean_size": 2.6, "mean_absolute_difference_in_changes_between_members_as_percent_of_their_mean_size": 2.5}, "RPBE against r²SCAN+rVV10": {"on_each_member's_sign": {"agree": 2, "disagree": 0}, "on_each_pair's_order": {"agree": 1, "disagree": 0}, "mean_difference": -0.104, "mean_absolute_difference_as_percent_of_the_mean_size": 14.5, "mean_absolute_difference_in_changes_between_members_as_percent_of_their_mean_size": 13.8}}}, {"quantity": "adsorption energy, in eV", "methods_and_checks": ["Plane-wave PAW in the DFT code. Sites and paths were searched on a learned potential that was corrected to each member's first method, and were converged in every semilocal one, while any hybrid's values are single points. An adsorption energy is from the clean slab and the free atom, and is negative where the atom binds. Against 26 measured adsorption energies of metal atoms, nearly all on metals, r²SCAN+rVV10's median error is 26% (0.53 eV; always guessing the measured median gives 15%), and it binds too strongly in 21. That misses our mark of 10%."], "members": [{"member": "Au(100)", "r²SCAN+rVV10": -4.899, "PBEsol": -5.169, "RPBE": -3.859}, {"member": "Au(111)", "r²SCAN+rVV10": -4.202, "PBEsol": -4.432, "RPBE": -3.318}], "agreement": {"margin": 0.02, "all methods": {"on_each_member's_sign": {"agree": 2, "disagree": 0}, "on_each_pair's_order": {"agree": 1, "disagree": 0}}, "PBEsol against r²SCAN+rVV10": {"on_each_member's_sign": {"agree": 2, "disagree": 0}, "on_each_pair's_order": {"agree": 1, "disagree": 0}, "mean_difference": -0.25, "mean_absolute_difference_as_percent_of_the_mean_size": 5.5, "mean_absolute_difference_in_changes_between_members_as_percent_of_their_mean_size": 5.7}, "RPBE against r²SCAN+rVV10": {"on_each_member's_sign": {"agree": 2, "disagree": 0}, "on_each_pair's_order": {"agree": 1, "disagree": 0}, "mean_difference": 0.962, "mean_absolute_difference_as_percent_of_the_mean_size": 21.1, "mean_absolute_difference_in_changes_between_members_as_percent_of_their_mean_size": 22.4}}}]}